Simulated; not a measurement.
{"property": "capture of carriers at a defect's level", "host": "bixbyite In₂O₃", "formula": "In2O3", "space_group": "Ia-3", "defect": "C on a site of O next to Zr on a site of In", "symbol": "C_O–Zr_In", "level": "(+2/+1)", "lies_on": "site 2 of In's 2 kinds (6 O at a mean 2.19 Å in the crystal)", "method": "Every value is calculated by DFT, and not measured, in our plane-wave PAW DFT code. Each is under its method's name: the screened hybrid HSE06; DD-r²SCAN, which is r²SCAN with a share of 1/ε∞ = 0.232 of unscreened exact exchange; the middle-range hybrid HISS; or plain r²SCAN, whose gap is too narrow. The cell has 160 sites, on r²SCAN's lattice, with one mean-value k-point and smooth cutoffs centred on 510 eV (HSE06 and HISS) and 540 eV (DD-r²SCAN and r²SCAN). Each charge's start came from a search of many sites, shapes and spins in r²SCAN and HSE06, on an earlier build. HSE06 relaxed those starts. To find two states that a downhill path joins, one charge's structure is then given the other charge and relaxed. Each method relaxed both states at those spins, and followed each along the line through the minima, with closed shells kept unpolarised. Lower electronic states were searched for at both minima's structures, and not at the other points. The points take a looser SCF tolerance than the default, which moved a test's energy by under 0.2 meV. Where the carrier leaves its orbital on the defect, the difference of the two curves is extended as a straight line. Levels have Kumagai and Oba's correction (Phys. Rev. B 89, 195205), and count from that method's own band edges. The ions beyond the cell are added, as a second vibration that a point charge displaces, to the relaxation energies, Huang–Rhys factors, light, barriers and cross-sections. Cross-sections follow Alkauskas, Yan and Van de Walle (Phys. Rev. B 90, 075202), on each method's anharmonic curves. All take HSE06's electron–phonon coupling with the bands within 26 meV of the edge, uncorrected for the cell's charge, and a point charge's Sommerfeld factor at HSE06's harmonic mean mass. That analysis is by our own code. There is no spin–orbit coupling, dispersion term, vibrational entropy or narrowing of the gap by vibrations.", "lab_check": {"result": "This kind missed most of the marks that were set before it was compared with measurements. Only its levels passed. The figures are HSE06's, mostly for Si, Ge and GaN, and no gate oxide or silicon nitride was checked.", "levels": "Passed in HSE06 and DD-r²SCAN, and missed in the other two. 55 of 57 were found, and missed by 0.13 eV on average (10% of the gap), and by up to 0.67. DD-r²SCAN's missed by 0.13, HISS's by 0.18 and r²SCAN's by 0.28. Differences within a host missed by 0.14 eV, which is 90% of their mean size, though those over 0.2 eV had the right sign in 93% of pairs. The only three in oxides (Ga₂O₃ and ZnO) were all about 0.4 eV too shallow (34 to 71% of their depth). HSE06's gaps of GaN and AlN are 8% too narrow, and the other hybrids' 5 to 16% too wide. Oxides' gaps may be further off.", "relaxation_energies": "Missed. 20 were too large by 0.17 eV on average (53% of the measured mean), as an offset and not a factor, and the other hybrids' were larger still. In GaN about 0.07 eV of that comes from how the measured ones are defined. Changes within a host were good to 28%, and those over 0.1 eV had the right sign in 96% of pairs. Ten phonon energies were 37% too low, largely as they leave out the ions beyond the cell.", "light": "Missed. All 16 energies were too low, by 0.45 eV on average (17%; DD-r²SCAN's missed by 12% and HISS's by 11%) and by up to 1.3 in ZnO, though changes over 0.2 eV within a host all had the right sign. Ten widths in GaN were within 11% on average, but their order was unreliable.", "cross_sections": "Missed badly. 30 of 44 got a value. The 16 that release under three times their relaxation energy were off by a median factor of 10, and by up to 10⁵. The other 14 were off by a median factor of about 6,000, and by up to 10¹⁰ or more, nearly all too low, as were all 7 at attractive centres.", "barriers": "Missed. The cross-sections' own had a value for only 11, which missed by 0.02 eV on average, or as much as their size. Of the 16 classical barriers on the curves, 8 were under 0.1 eV, and the rest were 0.12 to 2.3 eV. So a high barrier or a small cross-section here doesn't show that the real capture is slow."}, "known_error": "A random sample, of 69 levels of 25 defects, was repeated in HSE06 in a cell about twice as large, at one k-point. In gaps over 2 eV the levels moved by 0.3% of the gap on average, the relaxation energies by 1.5% of their mean and the barriers by 5% of theirs. In narrower gaps those were 1.3%, 7% and 27%, the last mostly in a few cases. Cross-sections typically moved under twofold, but at worst by over 10⁵ (in Ge). By the later, fuller set of those repeats, about one in nine distances between the minima, and one in seven Huang–Rhys factors, moved by 10% or more. Searching 26 crossings in all coordinates changed their barriers by about 20% of their mean, and lowered 5 by over 0.1 eV. In a small cell, VASP's HSE06 repeated 172 sums of the two relaxation energies to 0.3% of their mean in the wider gaps, and to 0.5% in the narrower. In one more it ended in another electronic state, and was 55% higher. A barrier that rests on an extended curve is rough. Searching 61 defects again, with three times the random moves, found a lower state at 7 of their 183 stable charges (4%).", "definitions": "Q is the mass-weighted distance along the straight line from the higher charge's minimum (x = 0) to the lower's (x = 1). A charge's relaxation energy is its energy at the other's structure above its own minimum. Its phonon energy is from the cell's curvature along Q about that minimum, and its Huang–Rhys factor counts the phonons in its relaxation. A barrier on the curves is the least classical energy at which the two states meet, with the carrier at its band's edge. Tunnelling or a crossing off the line can make a real activation energy far lower, and a repulsive centre's field adds to it. Marcus's is (released − λ)²/4λ, for the mean relaxation energy λ, where the two are within twofold. A capture is inverted if it releases more than the final charge's relaxation energy. Light's energies are vertical ones, between the level and that band's edge. They're given where they lie in the gap and both charges keep the carrier on the defect, and don't show that it glows. A width is at half height, for a Gaussian. It takes one vibration along the line for all those in the cell, and so is narrower than they would give wherever soft and stiff ones both take part. A cross-section is for direct capture by many phonons alone, into one final structure, and is the coefficient over √(3kT/m), with the density-of-states mass. It leaves out capture through excited or hydrogen-like states, other vibrations, Auger capture and light, so a real one can be far larger. The carrier is taken to be in its band, though many oxides trap holes by themselves. A host's atom between the sites, with an empty site beside it, has sometimes just swung aside by about 1 Å, with its bonds whole. A small v is a vacancy.", "notes_with_values_in_HSE06_unless_they_name_another_method": ["In this host HSE06 traps a hole with no defect, about 0.12 eV from its band's edge. So a defect binds one only by as much as its level is deeper than that.", "Some of these results are doubtful; see the notes after them."], "band_gap_eV": {"HSE06": 2.6, "DD-r²SCAN": 3.52, "HISS": 3.55, "r²SCAN": 1.67}, "level_above_valence_band_eV": {"HSE06": 2.47, "DD-r²SCAN": 3.06, "HISS": 3.08, "r²SCAN": 1.77}, "distance_between_the_minima_u½Å": {"HSE06": 2.98, "DD-r²SCAN": 3.08, "HISS": 3.27, "r²SCAN": 2.79}, "longest_move_of_an_atom_Å": {"HSE06": 0.2, "DD-r²SCAN": 0.22, "HISS": 0.23, "r²SCAN": 0.19}, "part_of_each_relaxation_energy_from_ions_beyond_the_cell_eV": 0.22, "states": [{"charge": 2, "net_spin_μB": 1, "structure_in_HSE06": "One C lies between the sites, with 1 O at 1.39 Å and 2 In at 2.11 to 2.29 Å. One Zr lies on a 6-fold site of In, with 6 O at 2.01 to 2.23 Å. A 4-fold site of O is empty, 1.07 Å from the C and 4.12 Å from the Zr. Those two atoms are 3.14 Å apart. Of the host's other atoms, these have drawn apart: In–O from 2.23 to 3.14 Å.", "relaxation_energy_eV": {"HSE06": 1.03, "DD-r²SCAN": 1.1, "HISS": 1.17, "r²SCAN": 0.92}, "phonon_energy_meV": {"HSE06": 27, "DD-r²SCAN": 28, "HISS": 27, "r²SCAN": 28}, "Huang_Rhys_factor": {"HSE06": 33.0, "DD-r²SCAN": 35.0, "HISS": 38.0, "r²SCAN": 29.0}}, {"charge": 1, "net_spin_μB": 0, "structure_in_HSE06": "One C lies 0.94 Å from a 4-fold site of O, with 1 O at 1.52 Å and 3 In at 2.09 to 2.27 Å. One Zr lies on a 6-fold site of In, with 6 O at 1.99 to 2.22 Å. Those two atoms are 3.22 Å apart. Of the host's other atoms, these have drawn apart: In–O from 2.23 to 3.13 Å.", "relaxation_is_a_rough_one_from_an_extended_curve_in": "HSE06 and r²SCAN", "relaxation_energy_eV": {"HSE06": 1.06, "DD-r²SCAN": 1.12, "HISS": 1.24, "r²SCAN": 0.93}, "phonon_energy_meV": {"HSE06": 31, "DD-r²SCAN": 32, "HISS": 32, "r²SCAN": 30}, "Huang_Rhys_factor": {"HSE06": 30.0, "DD-r²SCAN": 31.0, "HISS": 35.0, "r²SCAN": 26.0}}], "electron_capture": {"reaction": "C_O–Zr_In(+2) + e⁻ → C_O–Zr_In(+1)", "centre": "attractive", "energy_released_eV": {"HSE06": 0.13, "DD-r²SCAN": 0.46, "HISS": 0.46, "r²SCAN": -0.1}, "Marcus's_barrier_eV": {"HSE06": 0.2, "DD-r²SCAN": 0.1, "HISS": 0.11, "r²SCAN": 0.28}, "absorbed_light_that_frees_the_carrier_eV": {"HSE06": 1.16, "DD-r²SCAN": 1.56, "HISS": 1.63, "r²SCAN": 0.82}, "doubts_on_the_cross_section": "An attractive centre often captures much faster through its hydrogen-like states.", "direct_multiphonon_cross_section_at_300_K_cm²": {"HSE06": 1.9e-17, "DD-r²SCAN": 1.3e-15, "HISS": 6.3e-16, "r²SCAN": 4.9e-19}, "its_range_among_the_hybrids_in_decades": 1.8, "in_HSE06": {"coupling_eV_per_u½Å": 0.025, "coupling_taken_at": "C_O–Zr_In(+1)", "Sommerfeld_factor_at_300_K": 14.0, "coefficient_at_300_K_cm³_per_s": 4.7e-10, "cross_section_cm²": {"150 K": 2.3e-19, "450 K": 1e-16}, "its_activation_energy_near_300_K_eV": 0.13}}, "hole_capture": {"reaction": "C_O–Zr_In(+1) + h⁺ → C_O–Zr_In(+2)", "centre": "repulsive", "energy_released_eV": {"HSE06": 2.47, "DD-r²SCAN": 3.06, "HISS": 3.08, "r²SCAN": 1.77}, "barrier_rests_on_an_extended_curve_in": "HSE06, DD-r²SCAN and HISS", "Marcus's_barrier_eV": {"HSE06": 0.49, "DD-r²SCAN": 0.86, "HISS": 0.73, "r²SCAN": 0.19}, "emitted_light_eV": {"HSE06": 1.44, "DD-r²SCAN": 1.96, "HISS": 1.91, "r²SCAN": 0.85}, "its_width_at_0_K_eV": {"HSE06": 0.45, "DD-r²SCAN": 0.46, "HISS": 0.47, "r²SCAN": 0.43}, "doubts_on_the_cross_section": "A point charge overstates the repulsion of so heavy or weakly screened a carrier.", "direct_multiphonon_cross_section_at_300_K_cm²": {"HSE06": "under 1e-24", "DD-r²SCAN": "under 1e-24", "HISS": "under 1e-24", "r²SCAN": 1.9e-24}, "in_HSE06": {"coupling_eV_per_u½Å": 0.0082, "coupling_taken_at": "C_O–Zr_In(+1)", "Sommerfeld_factor_at_300_K": 3.1e-06}}, "agreement_between_methods": {"the_level_lies": {"in the gap's upper half": "HSE06, DD-r²SCAN and HISS", "outside the gap": "r²SCAN"}, "the_lower_barrier_on_the_curves_is": {"the electron's": "HSE06, DD-r²SCAN and HISS", "neither, within 0.05 eV or both too high": "r²SCAN"}, "the_electron's_capture_is": {"not inverted": "HSE06, DD-r²SCAN, HISS and r²SCAN"}, "the_hole's_capture_is": {"inverted": "HSE06, DD-r²SCAN, HISS and r²SCAN"}, "range_of_λ_among_the_hybrids_as_percent_of_its_mean": 14}, "atoms_in_HSE06": {"orbital_that_takes_the_carrier": "By Löwdin's projections at x = 0.5 and one k-point, which can make like atoms differ, it has 49% on C1 (mostly p), 11% on In3 (mostly p) and 10% on O1 (mostly p), and 2% on the half of the atoms that is furthest from the defect.", "bonds_and_near_distances_that_change_most_Å_from_+2_to_+1": ["In3–C1 2.638 → 2.271", "O1–C1 1.387 → 1.522", "In5–O1 2.340 → 2.227", "In3–O9 2.211 → 2.322", "In3–O10 2.185 → 2.289", "In3–O7 2.193 → 2.285"], "columns": "atom | place at x = 0, in Å from the defect's middle | move to x = 1, in Å | moments at x = 0 and 1, in μB | Bader charges likewise", "nearest_atoms": ["C1 | -0.66 -0.02 -0.34 | -0.20 -0.01 0.05 | 0.50 0.00 | -0.28 -0.69", "Zr1 | 2.12 0.71 0.91 | -0.08 0.02 -0.03 | 0.01 0.00 | 2.71 2.70", "O1 | 0.23 0.99 -0.01 | -0.07 0.07 0.03 | 0.15 0.00 | -1.28 -1.23", "O2 | 1.13 -0.73 1.90 | 0.02 0.00 0.01 | 0.01 0.00 | -1.33 -1.33", "O3 | 3.59 1.52 2.10 | -0.03 0.00 -0.01 | 0.00 0.00 | -1.34 -1.34", "O4 | 3.13 -0.75 -0.13 | -0.02 0.01 -0.01 | 0.00 0.00 | -1.35 -1.35", "In1 | -0.60 0.38 -2.41 | 0.03 -0.05 0.08 | 0.05 0.00 | 1.73 1.70", "In2 | -0.41 -2.02 0.76 | 0.01 0.04 -0.04 | 0.04 0.00 | 1.82 1.77", "O5 | 3.06 1.94 -0.61 | 0.00 0.01 -0.01 | 0.00 0.00 | -1.35 -1.35", "O6 | 0.90 2.02 2.24 | -0.01 0.00 0.04 | 0.00 0.00 | -1.34 -1.34", "In3 | -3.01 0.15 0.85 | 0.14 0.03 -0.11 | 0.09 0.00 | 1.90 1.79", "In4 | -2.75 -2.22 -1.86 | 0.00 0.01 0.00 | 0.00 0.00 | 1.93 1.93", "O7 | -4.03 -1.09 -0.64 | -0.07 -0.03 -0.05 | 0.02 0.00 | -1.30 -1.31", "O8 | -1.89 -3.32 -0.24 | -0.01 -0.01 -0.01 | 0.00 0.00 | -1.30 -1.31", "O9 | -1.81 -1.09 2.23 | 0.06 -0.03 0.07 | 0.02 0.00 | -1.30 -1.31", "In5 | -0.52 3.02 0.89 | -0.02 -0.03 0.00 | 0.01 0.00 | 1.98 1.98", "O10 | -4.58 -0.68 2.12 | 0.06 0.02 -0.04 | 0.00 0.00 | -1.31 -1.31"]}, "curves_in_HSE06": {"columns": "x | Q in u½Å | the cell's energy in eV above its own minimum, of C_O–Zr_In(+2) | of C_O–Zr_In(+1). Brackets mark a point that the curve leaves out, as one charge's electrons are changing their state there or before it, and a dash one that wasn't obtained.", "points": ["-2.81 | -8.38 | (4.914) | –", "-1.32 | -3.94 | (0.912) | –", "-0.86 | -2.58 | 0.601 | (1.118)", "-0.42 | -1.25 | 0.142 | (1.037)", "0.00 | 0.00 | 0.000 | (0.768)", "0.25 | 0.74 | 0.050 | 0.493", "0.50 | 1.49 | 0.198 | 0.232", "0.75 | 2.23 | 0.448 | 0.061", "1.00 | 2.98 | 0.806 | 0.000", "1.38 | 4.12 | 1.582 | 0.169", "1.71 | 5.09 | (2.386) | 0.637", "2.01 | 6.00 | – | 1.445", "2.30 | 6.85 | – | 2.655"]}, "host_crystal": {"primitive_cell_Å": ["5.0785 5.0785 5.0785", "5.0785 -5.0785 -5.0785", "-5.0785 5.0785 -5.0785"], "supercell_matrix": [[-1, 1, 0], [-1, -1, -2], [-1, -2, -1]], "nearest_image_Å": 14.4, "means_over_directions_in_r²SCAN": {"optical_permittivity": 4.31, "static_permittivity": 10.5, "mean_longitudinal_optical_phonon_meV": 70}, "masses_of_one_band_and_valley_in_HSE06": {"electron": {"density_of_states": 0.22, "harmonic_mean": 0.22}, "hole": {"density_of_states": 5.0, "harmonic_mean": 4.4}}}, "notes_on_the_results": {"notes_with_values_in_HSE06_unless_they_name_another_method": ["In C_O–Zr_In(+2), C has left its site.", "At the other charge's structure C_O–Zr_In(+1) has a lower electronic state than the one whose values are given: by 0.47 eV in DD-r²SCAN (net spin 2 μB) and 0.38 eV in HISS (net spin 2 μB).", "In C_O–Zr_In(+1) the parts have moved apart.", "In the search for starts this pair at +2 and +1 lay above its separated parts at every Fermi level, so there it isn't bound, and would last only while they can't move.", "In DD-r²SCAN and r²SCAN the curves leave out one or more points at or between the minima, from where the energy or slope breaks from their trend, so barriers beyond that are less sure.", "In r²SCAN the level lies outside the gap, so one of the two charges would give up its carrier to a band."]}, "run_times": ["HSE06 relaxation and search for lower electronic states in our DFT code, 3 runs (160 atoms): 25 to 38 s each on one H100.", "HSE06 in our DFT code: both charges' relaxations, the points of both curves, and the searches for lower electronic states (160 atoms): 258 s on one H100.", "HSE06 relaxation of the perfect supercell, and band edges in the primitive cell, in our DFT code (160 atoms): 18 s on one H200.", "HSE06 electron–phonon couplings with the band edges in our DFT code (160 atoms): 264 s on one H100.", "DD-r²SCAN in our DFT code: both charges' relaxations, the points of both curves, and the searches for lower electronic states (160 atoms): 308 s on one H100.", "DD-r²SCAN relaxation of the perfect supercell, and band edges in the primitive cell, in our DFT code (160 atoms): 17 s on one H100.", "HISS in our DFT code: both charges' relaxations, the points of both curves, and the searches for lower electronic states (160 atoms): 298 s on one H100.", "HISS relaxation of the perfect supercell, and band edges in the primitive cell, in our DFT code (160 atoms): 38 s on one H200.", "r²SCAN in our DFT code: both charges' relaxations, the points of both curves, and the searches for lower electronic states (160 atoms): 1,233 s on 32 vCPUs (AMD EPYC 9755).", "r²SCAN relaxation of the perfect supercell, and band edges in the primitive cell, in our DFT code (160 atoms): 28 s on 32 vCPUs (AMD EPYC)."]}